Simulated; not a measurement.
{"formula": "TlBaAsS4", "space_group": "P2_1/m", "property": "relaxed structure and formation energy", "method": {"name": "r²SCAN+rVV10", "program": "our DFT code"}, "notes": ["A learned potential took the relaxation's first steps, and DFT finished it. No distortion of lower symmetry was looked for, except any that an order of spins or orbitals brings, so the crystal may be unstable against one.", "The values with spin–orbit coupling rest on a further run, with no atom moved. All the others leave it out. In our tests on six compounds, our DFT code and VASP differed by 0.01 eV per atom on average in the coupling's effect on the formation energy.", "The hull is built from a list of measured and predicted phases of these elements, in the same method. Most of those were relaxed by a learned potential and then loosely by DFT, which in a few left the potential's cell as it was.", "Without spin–orbit coupling, which lowers free atoms of Tl, Pb, Bi and Po, the cohesive energy is too high.", "A label such as S1 counts that element's sites, in the structure's order.", "Our list of phases has no other structure of this formula, so none was compared.", "The gap in r²SCAN+rVV10 is typically 20 to 30% too narrow, by our tests."], "structure": {"cell": {"a": 6.754, "b": 6.775, "c": 8.832, "beta": 107.85}, "sites": [["Tl", "2e", 0.2071, 0.25, 0.4212], ["Ba", "2e", 0.2776, 0.25, 0.9601], ["As", "2e", 0.6887, 0.25, 0.7764], ["S", "2e", 0.8371, 0.25, 0.0358], ["S", "2e", 0.9062, 0.25, 0.6434], ["S", "4f", 0.5159, 0.0042, 0.2766]], "relaxed_in": "r²SCAN+rVV10", "before_relaxation": {"source": "a calculated one from the Alexandria database", "space_group": "P2_1/m", "cell": {"a": 7.118, "b": 6.814, "c": 9.089, "beta": 105.25}, "sites": [["Tl", "2e", 0.2434, 0.25, 0.4434], ["Ba", "2e", 0.265, 0.25, 0.951], ["As", "2e", 0.7056, 0.25, 0.7908], ["S", "2e", 0.8474, 0.25, 0.0374], ["S", "2e", 0.9092, 0.25, 0.6507], ["S", "4f", 0.4911, 0.0043, 0.2556]]}}, "values": {"formation_energy_eV_per_atom": -0.965, "energy_above_hull_meV_per_atom": 3, "cohesive_energy_eV_per_atom": 3.81, "band_gap_eV": 1.88, "gap_is_direct": true, "least_direct_gap_eV": 1.88, "density_g_per_cm3": 4.7, "volume_Å3_per_atom": 27.48, "magnetic_order": "none", "formation_energy_with_spin_orbit_eV_per_atom": -0.941, "band_gap_with_spin_orbit_eV": 1.85, "least_direct_gap_with_spin_orbit_eV": 1.85, "dimensions_of_bonding": 3, "is_polar": false, "nearest_neighbours_Å": {"As–S": 2.14, "Ba–S": 3.13, "Tl–S": 3.22}, "neighbours": {"Tl": "8 S at 3.22 to 3.55 Å", "Ba": "9 S at 3.13 to 3.63 Å", "As": "4 S (1 at 2.14, 2 at 2.17 and 1 at 2.20 Å) [AsS₄ tetrahedron, angles 105 to 114°]", "S1": "1 As at 2.20 Å, 4 Ba (1 at 3.24, 2 at 3.48 and 1 at 3.63 Å) and 1 Tl at 3.55 Å", "S2": "1 As at 2.14 Å, 1 Ba at 3.13 Å and 3 Tl (1 at 3.23 and 2 at 3.48 Å)", "S3": "1 As at 2.17 Å, 2 Tl at 3.22 and 3.25 Å and 2 Ba at 3.23 and 3.33 Å"}, "shortest_distances_of_other_pairs_Å": {"Ba–As": 3.62, "Tl–As": 3.76}, "lowest_mixture_of_other_formulas": [{"formula": "Ba3As2S8", "space_group": "P2_1/c", "share_of_atoms": 0.619, "formation_energy_eV_per_atom": -1.333, "structure_is_by_analogy": true}, {"formula": "Tl3AsS4", "space_group": "Pnma", "share_of_atoms": 0.381, "formation_energy_eV_per_atom": -0.375, "structure_is_from": "the Materials Project"}], "energy_above_that_mixture_meV_per_atom": 3}, "notes_on_the_results": {"notes": ["Through its 8 S, Tl shares faces with 2 Ba, edges with 4 Tl, 2 Ba and 3 As, and corners with 2 Tl, 5 Ba and 2 As. Through its 9 S, Ba shares faces with 2 Tl, 2 Ba and 1 As, edges with 2 Tl, 2 Ba and 3 As, and corners with 5 Tl and 4 Ba. Through its 4 S, As shares a face with 1 Ba, edges with 3 Tl and 3 Ba, and corners with 2 Tl.", "The formation energy is relative to hcp Tl, bcc Ba, grey As and orthorhombic S₈.", "No moments survive from a start with parallel spins.", "The band gap is direct, at the zone-boundary point k = (0.5, 0, −0.5). Here k is in the reciprocal axes of the conventional cell."], "on_the_method": {"known_error": "On compounds with a large volume per atom in our tests, it missed measured formation enthalpies by 0.06 eV per atom and volumes by 1.7% on average. Its competing phases and elements may have used any of our builds. Put on one zero, their energies agreed within 0.13 meV per atom in nine of ten, but about one magnetic run in fifty ended in another state."}}, "run_times": {"relaxation_and_ground_state": ["The learned potential PET-MAD, first guess at the structure, which DFT may not use (14 atoms): 12 s on 4 vCPUs (Intel Xeon).", "Our DFT code, r²SCAN+rVV10 single point, 2 runs (14 atoms): 13 s (3×3×3 k-mesh) and 25 s (24 k-points, spin-polarised) on 4 vCPUs (Intel Xeon).", "Our DFT code, r²SCAN+rVV10 relaxation, 2 runs (14 atoms): 13 s (24 k-points, 8 steps) and 22 s (96 k-points, 2 steps) on 16 vCPUs (Intel Xeon).", "Our DFT code, r²SCAN+rVV10 single point with band energies, 2 runs (14 atoms, 24 k-points): 10 s (bands at 34 k-points) and 15 s (bands at 86 k-points) on 16 vCPUs (Intel Xeon).", "Our DFT code, r²SCAN+rVV10+SOC single point with band energies (14 atoms, 3×3×3 k-mesh, bands at 13 k-points): 22 s on 16 vCPUs (Intel Xeon).", "Together these used 25 vCPU-minutes."]}}